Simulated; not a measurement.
{"formula": "Y6In2Ga", "space_group": "P-62m", "property": "Bader charges", "method": {"name": "r²SCAN, with Bader's analysis of the density", "program": "our DFT code", "known_error": "In our tests on over 100 crystals, our DFT code's and VASP's mean charges of an element differed by 0.01 e in the median, and by about 0.3 e at most, in perchlorates, where our DFT code's match a calculation with all the electrons."}, "notes": ["Sites are numbered by element in the order of the structure's list, and are given only where an element's atoms differ by 0.05 e or more.", "A Bader charge is not an oxidation state: in a salt it's usually smaller, and in an alloy it also counts how the atoms share the space.", "Our own script averages the atoms' charges, and gives any maximum of the density on a bond between two like atoms of a non-metal or metalloid to those atoms.", "Electrons between the atoms, as in an electride, count as an atom's unless the density has a maximum there.", "The remaining notes are on the crystal's structure and ground state.", "r²SCAN can give a metal moments that are too large, or that the real one lacks, and can choose the wrong order."], "structure": {"cell": {"a": 8.49, "c": 4.136}, "sites": [["Y", "3f", 0.2482, 0, 0], ["Y", "3g", 0.5985, 0, 0.5], ["In", "2c", "1/3", "2/3", 0], ["Ga", "1b", 0, 0, 0.5]], "relaxed_in": "r²SCAN", "starting_structure": "a calculated one from the Alexandria database"}, "values": {"mean_charges_e": {"Y": 1.26, "In": -2.38, "Ga": -2.77}, "charges_of_unlike_sites_e": {"Y1": 1.21, "Y2": 1.3}, "mean_basin_volumes_Å3": {"Y": 21.4, "In": 45.3, "Ga": 39.2}}, "ground_state": {"method": "r²SCAN", "program": "our DFT code", "energy_above_hull_meV_per_atom": 0, "magnetic_order": "ferromagnetic"}, "run_times": {"this_property": ["Our DFT code, r²SCAN single point with Bader charges (9 atoms, 432 k-points, spin-polarised): 2.2 min on 4 vCPUs (AMD EPYC)."]}}